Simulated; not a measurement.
{"fragment": "CH3CH(CH3)NH2", "formula": "C3H9N", "face": "θ-CuAl₂(101)", "about": "Part of a network of reactions for the thermal atomic layer deposition of CuAl2 on itself. The slab was cut from the crystal at rev-vdW-DF2's lattice (a = 6.044, c = 4.870 Å), and is 6.3 Å thick, with its lowest 42% of atoms held and Al and Cu outermost. In rev-vdW-DF2 its surface energy is 20% above that of the lowest face that was tried, (001), at chemical potentials midway between those of the film's equilibria with its two neighbouring solids. In rev-vdW-DF2's tests of this slab with Cl, CO and an adatom, a finer k-mesh than the energies' moved an energy of adsorption by up to 0.03 eV (2.5%), a wider cell (where the site was the same) by 0.01 eV (1.1%), and more held layers by 0.11 eV (10.4%), where the percentages are of those energies' mean size. By rev-vdW-DF2's static energies this ending would take up more Al even at the film's Al-poor limit, so a lone fragment here binds to a face that would probably be partly covered. The film is taken to be this form of the crystal, though it may grow in another, or be amorphous.", "method": "Plane-wave PAW DFT. rev-vdW-DF2 made the structures and vibrations, from starts that learned potentials proposed, and r²SCAN+rVV10, optB88-vdW and RPBE are single points on those structures. optB88-vdW is close kin to rev-vdW-DF2, so their agreement shows little, and RPBE has no dispersion, so it binds large fragments too weakly. A star marks what is adsorbed. Each fragment is alone in its cell on a clean face, where a film that grows is crowded and rough. Energies are electronic, with no zero-point energy unless they say so. The slab is Al48Cu24, with its lowest 30 atoms held, in a cell of 1.41 nm² by 25 Å, with a dipole correction. Its k-mesh is 2×2 shifted for structures and 3×3 shifted for energies, which are extrapolated from a Gaussian smearing of 0.2 eV. Each energy had a search for lower electronic states. rev-vdW-DF2's also tested for a magnet, and the other methods have spin only where it found one. Free molecules and solids were relaxed in rev-vdW-DF2 too, in cells and meshes of their own, and each method has one cutoff for them and the slab. Atoms count as bonded within 1.22 times the sum of their covalent radii plus 0.1 Å, and hollows of different stacking aren't told apart. Wavenumbers are with the slab held still, so by the reduced mass the stretch of a bond to one of its atoms is too low, by up to about half where that atom is much the lighter.", "search": "The learned potential PET-MAD relaxed 112 starts, which were made by docking it at random sites. It then tried 64 changes to the lowest. Another learned potential relaxed 144 more starts. DFT relaxed 5 of the proposed structures.", "known_errors": ["Against 9 binding energies of H, O and small molecules on Ru, Rh and Ir, derived from measurements, the mean absolute error was 0.33 eV (29% of the mean size) in rev-vdW-DF2, 0.49 (43%) in r²SCAN+rVV10, 0.33 (29%) in optB88-vdW and 0.29 (25%) in RPBE. In rev-vdW-DF2, all of them were too strong. RPBE's error is mostly that of NH₃ and two alkanes, which it binds too weakly or not at all. In rev-vdW-DF2, 7 differences between them of over 0.2 eV (0.61 on average) were 25% off, and 100% had the right sign. So rev-vdW-DF2 missed our pass mark (0.2 eV and 25%, with differences under 50% off and 85% right in sign). Trends between faces are barely tested. No measured case had a halogen, a precursor or a large ligand, or was on Mo or a compound.", "A random 75 early fragments were searched again, about three times as hard and from another seed. In rev-vdW-DF2 that found a state over 0.1 eV lower (3% of a mean formation energy) in 6 of them, by at most 0.8 eV. The larger ones among them had had about 50 to 65 starts on PET-MAD, where later ones have 112."], "adsorption_energy_eV": {"reaction": "CH3CH(CH3)NH2(g) → CH3CH(CH3)NH2*", "rev-vdW-DF2": -1.18, "r²SCAN+rVV10": -1.36, "optB88-vdW": -1.21, "RPBE": -0.51, "range": "0.85 eV, 80% of their mean size (0.18 eV without RPBE)", "signs": "agree"}, "formation_energy_eV": {"reaction": "3 CH4(g) + NH3(g) → CH3CH(CH3)NH2* + 3 H2(g)", "rev-vdW-DF2": 0.9, "r²SCAN+rVV10": 0.98, "optB88-vdW": 0.87, "RPBE": 2.05, "range": "1.18 eV, 98% of their mean size (0.11 eV without RPBE)", "signs": "agree"}, "desorption": {"about": "Whole, by detailed balance with an ideal gas, assuming that every collision sticks with no barrier, on 15 sites a nm². It may react sooner. The adsorbate's atoms vibrate harmonically on a rigid slab, with imaginary modes and those under 50 cm⁻¹ raised to that, which understates the entropy of what is loosely bound.", "°C": [200, 300, 400], "rev-vdW-DF2_zero_point_change_on_adsorbing_eV": 0.06, "free_energy_of_adsorption_at_10_Pa_eV": {"rev-vdW-DF2": [0.12, 0.37, 0.62], "r²SCAN+rVV10": [-0.06, 0.19, 0.44], "optB88-vdW": [0.09, 0.34, 0.59], "RPBE": [0.78, 1.04, 1.29]}, "log10_rate_constant_per_s": {"rev-vdW-DF2": [5.3, 7.3, 8.6], "r²SCAN+rVV10": [3.3, 5.7, 7.3], "optB88-vdW": [4.9, 7.0, 8.4], "RPBE": [12.4, 13.1, 13.6], "range": [9.1, 7.4, 6.3], "range_without_RPBE": [2.0, 1.6, 1.3]}}, "in_rev-vdW-DF2": {"bonded": "N to 1 Al", "bonds_to_the_slab_Å": {"N11–Al(s)": [2.06]}, "own_bonds_Å": {"C1–C5": 1.52, "C5–C7": 1.52, "C5–N11": 1.5}, "bader_charge_e": -0.1, "bader_charges_e": {"C1": 0.02, "C5": 0.3, "C7": 0.02, "N11": -1.21}, "work_function_eV": {"clean": 4.6, "with_it": 3.79}, "largest_move_of_a_slab_atom_Å": 0.21, "wavenumbers_cm-1": "29 40 56 105 141 207 236 273 370 405 502 633 795 908 921 935 1021 1062 1145 1183 1219 1324 1353 1360 1377 1426 1436 1449 1452 1547 2889 2927 2931 2987 2998 3014 3021 3157 3318", "poses_and_their_eV_above_it_on_the_structures_mesh": [["N to 1 Al", 0.0], ["N to 1 Al", 0.09]], "structure_Å": "C1 0.00 0.00 3.80; H2 0.92 0.42 3.37; H3 0.29 -0.81 4.49; H4 -0.50 0.79 4.39; C5 -0.92 -0.54 2.72; H6 -0.39 -1.31 2.13; C7 -2.21 -1.13 3.26; H8 -1.99 -1.95 3.96; H9 -2.80 -0.38 3.80; H10 -2.84 -1.54 2.45; N11 -1.26 0.54 1.73; H12 -1.84 1.26 2.19; H13 -0.39 1.03 1.44; Al(s) -2.20 0.05 -0.04"}, "run_times": ["a search for a fragment's poses with the learned potential PET-MAD (85 atoms): 516 s on 16 vCPUs (AMD EPYC).", "relaxations with a learned potential, and not DFT (85 atoms): 27 s on one shared H100.", "rev-vdW-DF2 relaxation of a slab, 6 runs (72 to 85 atoms): 53 to 382 s each on 16 vCPUs (AMD EPYC, Intel Xeon).", "rev-vdW-DF2 single point on a slab, with a search for lower electronic states, 3 runs (72 to 85 atoms): 18 to 295 s each on 16 vCPUs (AMD EPYC, Intel Xeon).", "r²SCAN+rVV10 single point on a slab, with a search for lower electronic states, 2 runs (72 to 85 atoms): 239 to 322 s each on 16 vCPUs (AMD EPYC, Intel Xeon).", "optB88-vdW single point on a slab, with a search for lower electronic states, 2 runs (72 to 85 atoms): 32 to 41 s each on 16 vCPUs (AMD EPYC, Intel Xeon).", "RPBE single point on a slab, with a search for lower electronic states, 2 runs (72 to 85 atoms): 27 to 32 s each on 16 vCPUs (AMD EPYC).", "rev-vdW-DF2 force constants of an adsorbate by finite differences in the DFT code, 3 runs (85 atoms): 334 to 907 s each on 16 vCPUs (AMD EPYC, Intel Xeon)."]}